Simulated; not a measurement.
{"formula": "Ga3AlP4", "space_group": "I-42m", "property": "point defect", "of": {"defect": "Mg on Ga's site", "site": ["Ga", "4d", 0, 0.5, 0.25]}, "method": {"name": "HSE06 supercell at one k-point, with the atoms held where r²SCAN left them after a search in PBEsol, and corrected for its size", "program": "VASP 6.6.1, with our DFT code for the band gap and the permittivities, and pydefect 0.10.1 for the correction", "known_error": "Only two deep acceptors' levels were checked, which were 0.06 and 0.13 eV deeper than measured."}, "notes": ["Only the nearest neighbours are listed, so longer bonds may be left out.", "A shallow level's depth isn't the hybrid's own, since the model takes its mass and permittivity from the study in r²SCAN.", "The remaining notes are on the crystal's structure and ground state.", "The gap in r²SCAN is typically 20 to 30% too narrow, by our tests."], "caution": "Some of these results are doubtful; see the notes after them.", "values": {"host_band_gap_eV": 2.29, "stable_charges": [0, -1], "transition_levels": [{"charges": "0/-1", "above_valence_band_eV": 0.07, "below_conduction_band_eV": 2.22, "kind": "shallow acceptor"}]}, "structure": {"cell": {"a": 5.459, "c": 10.918}, "sites": [["Ga", "2a", 0, 0, 0], ["Ga", "4d", 0, 0.5, 0.25], ["Al", "2b", 0, 0, 0.5], ["P", "8i", 0.2503, 0.2503, 0.375]], "relaxed_in": "r²SCAN", "starting_structure": "a calculated one from the Alexandria database"}, "ground_state": {"method": "r²SCAN", "program": "our DFT code", "energy_above_hull_meV_per_atom": 3, "magnetic_order": "none"}, "notes_on_the_results": {"notes": ["Charges from +1 to −1 were calculated, in a supercell of 48 atoms whose images lie 10.2 Å apart. There, at one mean-value k-point, away from Γ, VASP relaxed ten defect structures with PBEsol, and then, with r²SCAN, the best at each charge that the defect held. A relaxation stops, often at its first step in the second functional, once it is predicted to gain under 4 meV more in the first or 8 meV in the second, and that gain is counted. One that runs out of steps may have up to 50 meV left. The size correction (after Kumagai and Oba) uses a static permittivity of 10.9. Of two sites it is on the one that is lowest at a charge of −1, by 0.00 eV in PBEsol. Its other charges were started only there, and on another site its levels may differ.", "VASP then ran HSE06 on two of the defect's structures and on the perfect cell, with the atoms held. Those are the states that were stable in r²SCAN or might become so, and the hybrid hasn't tested any other charge. The valence-band top is the perfect cell's highest level, moved by r²SCAN's step from its k-point to the true top, and the gap of 2.3 eV is HSE06's by our DFT code.", "As the Fermi level rises through the gap, the defect's charge goes from 0 to −1. (0/−1) is shallow: no deeper state of its hole was found, and a hydrogen-like model with a calculated band mass of 0.6 free-electron masses binds it by roughly 0.069 eV. No positive state was found to be stable in the gap.", "Counting from the valence-band top, the study from r²SCAN's energies, in the same gap, has (0/−1) shallow, about 0.069 eV from the valence-band top by a hydrogen-like model.", "At a charge of −1, it has 4 P at 2.46 Å, where Ga had 4 P at 2.36 Å.", "In HSE06 some of the charge is in a band at a charge of 0, so that state is left out.", "These further numbers aren't settled. A state at a charge of 0 isn't counted, since some of the charge is in a band. If it is counted, then by HSE06's own states, at 0 and −1, (0/−1) lies 0.25 eV above the valence-band top. The energy of so spread a hole depends on the cell. At its one k-point, the perfect crystal's highest filled level lies 0.15 eV below the valence-band top, and the hole gains up to 0.13 eV by exchange with itself."]}, "run_times": {"this_property": ["Our DFT code, r²SCAN single point (8 atoms, 75 k-points): 3 s on 4 vCPUs (AMD EPYC 9R45).", "Our DFT code, HSE06 single point with band energies (8 atoms, 75 k-points, bands at 3 k-points): 34 s on 16 vCPUs (AMD EPYC).", "Our DFT code, r²SCAN single point with band energies (8 atoms, 147 k-points, bands at 4 k-points): 13 s on 4 vCPUs (Intel Xeon Platinum 8259CL).", "Our DFT code, r²SCAN DFPT Γ-point phonons, permittivity and Born charges with their ground state (8 atoms, 5×5×5 k-mesh, further k-points of its own for the field's response): 97 s on 4 vCPUs (Intel Xeon Platinum 8259CL).", "pydefect, finite-size charge corrections, 10 runs: 2 to 3 s each on 4 vCPUs (AMD EPYC), summing to 21 s.", "Its runs, timed or not, include those on the perfect crystal, and the semilocal search for the defect's structures."]}}